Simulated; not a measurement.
{"formula": "Cs3Ge2Cl7", "space_group": "I4/mmm", "property": "spin–orbit splittings at the band edges", "method": {"name": "r²SCAN with spin–orbit coupling", "program": "dft", "known_error": "In our tests on 11 semiconductors with no atom heavier than tellurium, r²SCAN's split-off energies were typically 5% under the measured ones (in Carrier and Wei, arXiv:cond-mat/0403409), while its gaps are usually too narrow, and its spin splittings have had only one test against measurement (Sakano et al., arXiv:1205.3005)."}, "notes": ["The bands, and so the gap, were made self-consistent with spin–orbit coupling, with no atom moved.", "The crystal has an inversion, which with time reversal keeps every level twofold, so no band's spins are split.", "Coordinates of k are in the reciprocal axes of the conventional cell.", "The remaining notes are on the crystal's structure and ground state.", "The gap of a halide in r²SCAN+rVV10 is typically 25 to 35% too narrow, by our tests."], "values": {"r²SCAN_gap_without_the_coupling_eV": 1.38, "r²SCAN_gap_with_the_coupling_eV": 1.32, "valence_top_at": "zone-boundary point k = (0.5, 0.5, 0)", "conduction_bottom_at": "zone-boundary point k = (0.5, 0.5, 0)", "valence_spin_splitting_meV": 0, "valence_spin_splitting_coefficient_α_eV_Å": 0, "conduction_spin_splitting_meV": 0, "conduction_spin_splitting_coefficient_α_eV_Å": 0}, "structure": {"cell": {"a": 5.226, "c": 27.457}, "sites": [["Cs", "2a", 0, 0, 0], ["Cs", "4e", 0, 0, 0.1822], ["Ge", "4e", 0, 0, 0.4027], ["Cl", "2b", 0, 0, 0.5], ["Cl", "4e", 0, 0, 0.3075], ["Cl", "8g", 0, 0.5, 0.0953]], "relaxed_in": "r²SCAN+rVV10", "starting_structure": "a calculated one from the Alexandria database"}, "ground_state": {"method": "r²SCAN+rVV10", "program": "dft", "energy_above_hull_meV_per_atom": 18, "magnetic_order": "none"}, "notes_on_the_results": {"notes": ["Without the coupling, neither edge is a threefold level that lies clear of the other bands, so no split-off energy is given."]}, "run_times": {"this_property": ["r²SCAN single point, 2 runs (12 atoms): 8 s (25 k-points) and 14 s (100 k-points) on 4 vCPUs (Intel Xeon).", "r²SCAN single point with band energies, 4 runs (12 atoms, 25 k-points): from 5 s (bands at 7 k-points) to 18 s (bands at 29 k-points) on 4 vCPUs, summing to 44 s.", "r²SCAN+SOC single point with band energies (12 atoms, 25 k-points, with a search for the band edges over many further k-points): 10 s on 16 vCPUs (Intel Xeon).", "Together these used 7.1 vCPU-minutes."]}}